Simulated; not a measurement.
{"formula": "W2MoSe6", "space_group": "P3m1", "property": "second-order optical susceptibility", "method": {"name": "r²SCAN perturbation theory to third order, for the electrons at low frequency with the ions held, on the structure from r²SCAN+rVV10", "program": "The DFT code, with our own scripts for the figures over directions", "known_error": "In our tests on CdTe, ZnGeP₂, GaAs and ZnO, whose gaps in r²SCAN are under 1.5 eV, the largest entries were 1.2, 1.2, 1.35 and 3.2 times those measured with infrared light (ZnO's by Zu et al., arXiv:2304.14532), and a smaller entry was far rougher."}, "notes": ["The response has local fields but no excitons, and keeps r²SCAN's own gap, which is about 1.3 eV on its k-mesh, though a mesh can miss the band edges.", "d is half of χ⁽²⁾, in Voigt's notation with x along a and z along c. Symmetry, and Kleinman's at low frequency, gives the entries that aren't listed, and all change sign in the inverted crystal.", "A powder's d is Kurtz and Perry's root mean square over orientations, which ignores phase matching. The largest d is a size, without its sign.", "The values leave out spin–orbit coupling.", "The remaining notes are on the crystal's structure and ground state.", "The gap in r²SCAN+rVV10 is typically 20 to 30% too narrow, by our tests."], "caution": "The crystal's structure or ground state is in some doubt; see the notes after the results.", "values": {"powder_d_pm_per_V": 1.41, "largest_d_with_pump_and_harmonic_polarised_alike_pm_per_V": 2.1, "light_polarised_for_that_d": "at θ = 73° from z and φ = 30° from x", "d_pm_per_V": {"d22": 1.75, "d33": 0.94, "d31": -0.75}, "refractive_indices_for_light_polarised": {"across c": 3.803, "along c": 2.366}, "miller_ratio_pm_per_V": 0.001}, "structure": {"cell": {"a": 3.301, "c": 20.304}, "sites": [["W", "1a", 0, 0, 0], ["W", "1b", "1/3", "2/3", 0.3237], ["Mo", "1a", 0, 0, 0.6469], ["Se", "1a", 0, 0, 0.2417], ["Se", "1a", 0, 0, 0.4057], ["Se", "1b", "1/3", "2/3", 0.082], ["Se", "1b", "1/3", "2/3", 0.5652], ["Se", "1b", "1/3", "2/3", 0.7286], ["Se", "1b", "1/3", "2/3", 0.918]], "relaxed_in": "r²SCAN+rVV10", "starting_structure": "a calculated one from the Alexandria database"}, "ground_state": {"method": "r²SCAN+rVV10", "program": "dft", "energy_above_hull_meV_per_atom": 11, "magnetic_order": "none"}, "notes_on_the_results": {"notes": ["Miller's ratio is the powder's d over the cube of the mean linear susceptibility. The run bounds its own numerical error at 0.01 pm/V in an entry of d.", "The remaining notes are on the crystal's structure and ground state.", "In a separate calculation of its elastic constants at 0 K, a strain lowered the structure's energy, so it came out mechanically unstable. These values are for it undistorted.", "The crystal lies 11 meV per atom above another structure of this formula, one from our own calculations in space group Cmcm."]}, "run_times": {"this_property": ["r²SCAN DFPT Raman tensors and χ⁽²⁾ with their ground state (9 atoms, 98 k-points, 507-point k-mesh for the density and further k-points of its own for the field's response): 5.2 min on 16 vCPUs (Intel Xeon)."]}}